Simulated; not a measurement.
{"formula": "Ti4InAlN2", "space_group": "P-6m2", "property": "plasma frequency and Fermi velocity", "method": {"name": "r²SCAN", "program": "The DFT code and BoltzTraP2 26.3.1", "known_error": "In our tests on 28 metals, its plasma frequencies missed the measured ones by 13% in the median and were mostly too high, most of all in the magnets Fe and FeSn, at 1.7 and 2.6 times the measured."}, "notes": ["BoltzTraP2 interpolated the bands from 2648 irreducible k-points. The sums over the Fermi surface are at 300 K, without spin–orbit coupling. The plasma frequency is Drude's, unscreened. All electrons are taken to have one mean free path λ, which isn't calculated. Correlations that make electrons heavier are left out."], "values": {"plasma_frequency_eV": 3.46, "rms_fermi_velocity_1e5_m_per_s": 3.52, "resistivity_times_mean_free_path_1e-16_ohm_m2": 16.3, "lowest_plasma_frequency_eV": 2.78, "highest_plasma_frequency_eV": 3.75, "resistivity_times_mean_free_path_along_best_axis_1e-16_ohm_m2": 15.0, "resistivity_times_mean_free_path_along_worst_axis_1e-16_ohm_m2": 19.7}, "structure": {"cell": {"a": 3.025, "c": 13.819}, "sites": [["Ti", "2g", 0, 0, 0.3391], ["Ti", "2h", "1/3", "2/3", 0.1739], ["In", "1a", 0, 0, 0], ["Al", "1d", "1/3", "2/3", 0.5], ["N", "2i", "2/3", "1/3", 0.2554]], "relaxed_in": "r²SCAN", "starting_structure": "a calculated one from the Open Quantum Materials Database"}, "ground_state": {"method": "r²SCAN", "program": "dft", "energy_above_hull_meV_per_atom": 6, "magnetic_order": "none"}, "notes_on_the_results": {"notes": ["The plasma frequency is 3.75 eV in the ab plane and 2.78 along c, with a root mean square of 3.46. On their own k-mesh, these sums have 0.51 states per eV and atom at the Fermi level.", "The resistivity times λ is 15.0 × 10⁻¹⁶ Ω m² in the ab plane and 19.7 along c, with a harmonic mean of 16.3."]}, "run_times": {"this_property": ["r²SCAN single point with band energies, 2 runs (8 atoms, 507 k-points): 19 s (bands at 81 k-points) and 25 s (bands at 156 k-points) on 4 vCPUs (AMD EPYC).", "r²SCAN single point with band energies, 8 runs (8 atoms, 507 k-points): from 11 s (bands at 364 k-points) to 18 s (bands at 1,324 k-points) on 16 vCPUs (AMD EPYC), summing to 1.8 min.", "BoltzTraP2, band interpolation and Boltzmann transport, 5 runs (8 atoms, 6 bands): from 5 s (81 irreducible k-points) to 86 s (2,648 irreducible k-points) on 4 vCPUs (AMD EPYC), summing to 1.9 min.", "Together these used 40 vCPU-minutes."]}}